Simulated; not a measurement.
{"step": "CH3C(C)O* → CH3CC* + O*", "face": "Cu(111)", "about": "Part of a network of reactions for the thermal atomic layer deposition of Cu on itself. The slab was cut from the crystal at rev-vdW-DF2's lattice (a = 3.608 Å), and is 6.2 Å thick, with its lowest 50% of atoms held. In rev-vdW-DF2's tests of this slab with Cl, CO and an adatom, a finer k-mesh than the energies' moved an energy of adsorption by up to 0.02 eV (1.4%), a wider cell (where the site was the same) by 0.03 eV (2.2%), and more held layers by 0.04 eV (3.0%), where the percentages are of those energies' mean size.", "method": "Plane-wave PAW DFT in our DFT code. rev-vdW-DF2 made the structures and vibrations, from starts that learned potentials proposed, and r²SCAN+rVV10, optB88-vdW and RPBE are single points on those structures. optB88-vdW is close kin to rev-vdW-DF2, so their agreement shows little, and RPBE has no dispersion, so it binds large fragments too weakly. A star marks what is adsorbed. Each fragment is alone in its cell on a clean face, where a film that grows is crowded and rough. Energies are electronic, with no zero-point energy unless they say so. The slab is Cu64, with its lowest 32 atoms held, in a cell of 0.90 nm² by 25 Å, with a dipole correction. Its k-mesh is 2×2 shifted for structures and 4×4 shifted for energies, which are extrapolated from a Gaussian smearing of 0.2 eV. Each energy had a search for lower electronic states. rev-vdW-DF2's also tested for a magnet, and the other methods have spin only where it found one. Wavenumbers are with the slab held still, so by the reduced mass the stretch of a bond to one of its atoms is too low, by up to about half where that atom is much the lighter. Reactants and products are each at their lowest found, and apart, from runs that aren't among those timed here. Atoms count as bonded within 1.22 times the sum of their covalent radii plus 0.1 Å, and hollows of different stacking aren't told apart.", "search": "The learned potential PET-MAD began 18 scans and 40 guesses with the bonds half made, and refined the lowest, which it also tried at 24 other places. Another learned potential climbed from 32 copies of the lowest tops. DFT tried 2 of the lowest paths, and a lower one may exist. Moves between sites and conformers are taken to be faster than the step. One calculator jumped between all these structures, which is the likely cause of any warning on its trajectory's energy.", "known_errors": ["Against 15 barriers of small molecules on Ru, Rh, Ir and NiAl, derived from measurements (three are those of functionals that match molecular beams, one of them RPBE), the mean absolute error was 0.41 eV (46% of the mean size) in rev-vdW-DF2, 0.50 (55%) in r²SCAN+rVV10, 0.35 (39%) in optB88-vdW and 0.16 (18%) in RPBE. On average rev-vdW-DF2 put the 7 from the gas 0.56 eV (77%) too low, the 5 splittings on the surface 0.29 eV (31%) too low and the 3 recombinations 0.28 eV (22%) too high. In rev-vdW-DF2, 29 differences between them of over 0.2 eV (0.87 on average) were 58% off, and 86% had the right sign. So rev-vdW-DF2 missed our pass mark (0.2 eV and 25%, with differences under 50% off and 85% right in sign). RPBE met it. Trends between faces are barely tested. No measured case had a halogen, a precursor or a large ligand, or was on Mo or a silicide.", "A random 162 steps were searched again on PET-MAD alone, about three times as hard and from another seed. In rev-vdW-DF2 its top was over 0.1 eV lower (about 14% of a typical barrier) in 24, and that much higher in 11. Only 10 of the lower ones were converged saddles that lead to the products, and those were at most 0.5 eV lower.", "As a test of the program alone, VASP made r²SCAN+rVV10 single points on the same structures for 1099 steps of smaller fragments without spin. Its barriers differed from our DFT code's by a mean 0.004 eV (0.6% of their mean size), and by at most 0.03."], "outcome": "The top is a saddle that was converged on DFT's forces, with a negative curvature along its mode. DFT relaxations from its two sides gave the structures before and after it. Those could stop at 0.05 eV/Å, so either may be a shelf and no true minimum.", "top_above_the_reactants_eV": {"rev-vdW-DF2": 1.14, "r²SCAN+rVV10": 1.06, "optB88-vdW": 1.13, "RPBE": 1.39, "range": "0.33 eV, 28% of their mean size (0.08 eV without RPBE)"}, "reaction_energy_eV": {"rev-vdW-DF2": 0.29, "r²SCAN+rVV10": 0.09, "optB88-vdW": 0.25, "RPBE": 0.43, "range": "0.34 eV, 128% of their mean size (0.20 eV without RPBE)", "signs": "agree"}, "rates": {"about": "By transition-state theory, at kT/h over the highest in free energy of the top and the two sides, with no tunnelling, diffusion or count of equivalent paths. Where two fragments meet, a constant is per site, and is to be multiplied by both coverages. The adsorbate's atoms vibrate harmonically on a rigid slab, with imaginary modes and those under 50 cm⁻¹ raised to that, which understates the entropy of what is loosely bound.", "°C": [200, 300, 400], "forward": {"rev-vdW-DF2_zero_point_change_to_the_top_eV": -0.06, "rev-vdW-DF2_prefactor_over_the_top_at_300_°C_per_s": "2.3e+12", "log10_rate_constant_per_s": {"rev-vdW-DF2": [0.8, 2.9, 4.3], "r²SCAN+rVV10": [1.7, 3.6, 5.0], "optB88-vdW": [1.0, 3.0, 4.5], "RPBE": [-1.8, 0.7, 2.5], "range": [3.5, 2.9, 2.5], "range_without_RPBE": [0.9, 0.7, 0.7]}}, "backward": {"rev-vdW-DF2_zero_point_change_to_the_top_eV": -0.01, "rev-vdW-DF2_prefactor_over_the_top_at_300_°C_per_s": "1.0e+12", "log10_rate_constant_per_s": {"rev-vdW-DF2": [3.1, 4.6, 5.7], "r²SCAN+rVV10": [1.8, 3.6, 4.8], "optB88-vdW": [2.8, 4.4, 5.5], "RPBE": [2.0, 3.7, 5.0], "range": [1.3, 1.0, 0.9], "range_without_RPBE": [1.3, 1.0, 0.9]}}}, "in_rev-vdW-DF2": {"apart": {"CH3C(C)O*": "C to 3 Cu; O to 1 Cu", "CH3CC*": "C to 3 Cu; C to 1 Cu", "O*": "O to 3 Cu"}, "along_the_path": {"before": {"eV_against_the_top_on_the_structures_mesh": -1.16, "parting_C2–O7_Å": 1.28, "bonded": "C to 3 Cu; O to 1 Cu"}, "top": {"eV_against_the_top_on_the_structures_mesh": 0.0, "parting_C2–O7_Å": 1.89, "bonded": "C to 3 Cu; C to 1 Cu; O to 3 Cu"}, "after": {"eV_against_the_top_on_the_structures_mesh": -0.97, "parting_C2–O7_Å": 3.38, "bonded": "C to 3 Cu; O to 3 Cu"}}, "at_the_top": {"bonds_to_the_slab_Å": {"C1–Cu(s)": [1.94, 1.99, 2.1], "C2–Cu(s)": [2.19], "O7–Cu(s)": [1.93, 1.95, 2.15]}, "own_bonds_Å": {"C1–C2": 1.3, "C2–C3": 1.47, "C3–H4": 1.1, "C3–H5": 1.1, "C3–H6": 1.1}, "bader_charge_e": -1.19, "bader_charges_e": {"C1": -0.41, "C2": -0.1, "C3": 0.08, "H4": 0.04, "H5": 0.05, "H6": 0.04, "O7": -0.9}, "work_function_eV": {"clean": 5.02, "with_it": 4.59}, "d_band_centre_of_the_bonded_atoms_when_clean_eV": -2.44, "largest_move_of_a_slab_atom_Å": 0.16, "wavenumbers_cm-1": "439i 68 133 144 225 248 309 320 401 435 481 931 991 1003 1345 1404 1411 1669 2946 3005 3023", "structure_Å": "C1 0.00 0.00 1.35; C2 1.02 0.35 2.08; C3 1.47 0.96 3.34; H4 0.60 1.37 3.88; H5 1.95 0.20 3.97; H6 2.21 1.75 3.15; O7 2.67 -0.16 1.32; Cu(s) -0.01 -1.50 0.05; Cu(s) -1.32 0.74 0.14; Cu(s) 1.34 0.85 -0.03; Cu(s) 2.61 -1.59 0.03; Cu(s) 3.90 0.78 0.13"}}, "run_times": ["a search for a fragment's poses with the learned potential PET-MAD (71 atoms): 318 s on 16 vCPUs (AMD EPYC).", "a search for a step's saddles with the learned potential PET-MAD (71 atoms): 1,014 s on 16 vCPUs (AMD EPYC).", "rev-vdW-DF2 search for a saddle and its ends in our DFT code, with the learned potential PET-MAD choosing the steps (71 atoms): 950 s on 16 vCPUs (Intel Xeon).", "rev-vdW-DF2 relaxation of a slab in our DFT code (64 atoms): 33 s on 16 vCPUs (AMD EPYC).", "rev-vdW-DF2 single point on a slab in our DFT code, with a search for lower electronic states, 3 runs (64 to 71 atoms): 22 to 416 s each on 16 vCPUs (AMD EPYC).", "r²SCAN+rVV10 single point on a slab in our DFT code, with a search for lower electronic states, 2 runs (64 to 71 atoms): 210 to 288 s each on 16 vCPUs (AMD EPYC, Intel Xeon).", "optB88-vdW single point on a slab in our DFT code, with a search for lower electronic states, 2 runs (64 to 71 atoms): 73 to 96 s each on 16 vCPUs (Intel Xeon).", "RPBE single point on a slab in our DFT code, with a search for lower electronic states, 2 runs (64 to 71 atoms): 50 to 55 s each on 16 vCPUs (AMD EPYC).", "searches for saddles and their ends with a learned potential, and not DFT (71 atoms): 16 s on one shared H100.", "rev-vdW-DF2 force constants of an adsorbate by finite differences in our DFT code, 2 runs (71 atoms): 239 to 326 s each on 16 vCPUs (AMD EPYC)."]}